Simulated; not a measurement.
{"formula": "MnPd4Au2", "space_group": "P1", "property": "Mössbauer parameters", "of": {"nucleus": "197Au"}, "method": {"name": "r²SCAN", "program": "dft", "known_error": "Those of linear gold(I) were 11 to 38% too small, and those of square-planar gold(III) up to 1.9 mm/s off, most of all where the measured one is near zero. These runs use the DFT code's usual PAW data, as the ground state did."}, "notes": ["The hyperfine field rests on the calculated magnetic order, leaves out its orbital and dipolar parts, which can be as large, and isn't given as a value. It has hardly been tested at this nucleus, and may be several times off.", "Spin–orbit coupling is left out, which can move the gradients at and beside Au. In our tests it moved some heavy elements' by next to nothing, and Bi's in Bi₂Se₃ by over half.", "The gradients are those of the magnetic state, whose order, uneven filling of the orbitals or slight distortion can give a site a gradient or an asymmetry that the structure's symmetry forbids.", "The remaining notes are on the crystal's structure and ground state.", "r²SCAN can give a metal moments that are too large, or that the real one lacks, and can choose the wrong order."], "caution": "Some of these results are doubtful; see the notes after them.", "structure": {"cell": {"a": 5.598, "b": 6.339, "c": 6.889, "alpha": 111.95, "beta": 91.55, "gamma": 103.15}, "sites": [["Mn", "1a", 0, 0, 0], ["Mn", "1a", 0.2993, 0.14, 0.6928], ["Pd", "1a", 0.0795, 0.2775, 0.4189], ["Pd", "1a", 0.22, 0.8527, 0.279], ["Pd", "1a", 0.3539, 0.4089, 0.1236], ["Pd", "1a", 0.5816, 0.2807, 0.4214], ["Pd", "1a", 0.6493, 0.5637, 0.8501], ["Pd", "1a", 0.7985, 0.1358, 0.7111], ["Pd", "1a", 0.8622, 0.4214, 0.1371], ["Pd", "1a", 0.947, 0.7192, 0.5748], ["Au", "1a", 0.1433, 0.5607, 0.851], ["Au", "1a", 0.4386, 0.7027, 0.5602], ["Au", "1a", 0.5003, 0.9978, 0.9907], ["Au", "1a", 0.7241, 0.8505, 0.28]], "relaxed_in": "r²SCAN", "starting_structure": "a calculated one from the Alexandria database"}, "values": {"sites": {"Au1": {"isomer_shift_mm_per_s": null, "quadrupole_splitting_mm_per_s": 0.74, "Vzz_1e21_V_per_m2": 6.88, "asymmetry": 0.29, "Vzz_axis": "towards a neighbouring Mn", "contact_hyperfine_field_T": null}, "Au2": {"isomer_shift_mm_per_s": null, "quadrupole_splitting_mm_per_s": -0.32, "Vzz_1e21_V_per_m2": -2.82, "asymmetry": 0.69, "Vzz_axis": "at 31° to its shortest bond (to Pd)", "contact_hyperfine_field_T": null}, "Au3": {"isomer_shift_mm_per_s": null, "quadrupole_splitting_mm_per_s": 1.2, "Vzz_1e21_V_per_m2": 11.1, "asymmetry": 0.38, "Vzz_axis": "at 64° to its shortest bond (to Pd)", "contact_hyperfine_field_T": null}, "Au4": {"isomer_shift_mm_per_s": null, "quadrupole_splitting_mm_per_s": 0.48, "Vzz_1e21_V_per_m2": 4.49, "asymmetry": 0.05, "Vzz_axis": "at 57° to its shortest bond (to Pd)", "contact_hyperfine_field_T": null}}}, "ground_state": {"method": "r²SCAN", "program": "dft", "energy_above_hull_meV_per_atom": 26, "magnetic_order": "antiferromagnetic"}, "notes_on_the_results": {"notes": ["The parameters are for atoms at rest. Velocities are for the γ ray of 77.3 keV. The splitting has the sign of eQVzz, for the ground level's tabulated quadrupole moment Q of +547 mb (Stone, IAEA, INDC(NDS)-0833, 2021). A site's number counts its element's sites in the structure's order.", "At Au1 the isomer shift comes out as +1.41 mm/s.", "At Au1 the calculation gives a contact hyperfine field of size 3.0 T.", "At Au2 the isomer shift comes out as +0.94 mm/s.", "At Au2, a coarser mesh of k-points changes the quadrupole splitting by 0.02 mm/s.", "At Au2 the calculation gives a contact hyperfine field of size 28.1 T.", "At Au3 the isomer shift comes out as +1.44 mm/s.", "At Au3 the calculation gives a contact hyperfine field of size 23.9 T.", "At Au4 the isomer shift comes out as +1.20 mm/s.", "At Au4, a coarser mesh of k-points changes the quadrupole splitting by 0.03 mm/s.", "At Au4 the calculation gives a contact hyperfine field of size 35.3 T.", "By Löwdin's projections in the DFT code, Au1's d orbitals hold 9.72 electrons, and dxy + dx²−y² − (dxz + dyz)/2 − dz² is +0.01, with z along the axis of Vzz; Au3's d orbitals hold 9.72 electrons, and dxy + dx²−y² − (dxz + dyz)/2 − dz² is +0.02, with z along the axis of Vzz; Au4's d orbitals hold 9.71 electrons, and dxy + dx²−y² − (dxz + dyz)/2 − dz² is +0.01, with z along the axis of Vzz. These counts move charge from anions to cations, so they compare only between sites with like neighbours, and to about 0.03 electron. A positive imbalance makes Vzz more positive, but uneven p orbitals, which aren't counted, often outweigh it.", "The isomer shift is against a source in Pt, from the density at the nucleus by a straight line that is fitted to the measured shifts of 12 sites. It misses those by nearly a fifth of their range, so the shift isn't given as a value."]}, "run_times": {"this_property": ["r²SCAN single point with electric field gradients (28 atoms, 256 k-points, spin-polarised): 2.8 min on 60 vCPUs (Intel Xeon).", "r²SCAN single point with electric field gradients on a coarser k-mesh as a check (28 atoms, 140 k-points, spin-polarised): 2.7 min on 16 vCPUs (Intel Xeon).", "r²SCAN single point (28 atoms, 240 k-points, spin-polarised): 16 min on 16 vCPUs (Intel Xeon).", "Together these used 7.8 vCPU-hours."]}}